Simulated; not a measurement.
{"formula": "TiV2B", "space_group": "Cmcm", "property": "optical response and colour of a metal", "method": {"name": "r²SCAN", "program": "dft", "known_error": "In our tests on 21 metals, its reflectance near 633 nm missed the measured one by 4 percentage points in the median, but by 19 to 28 in copper, TiN and AuAl₂, and in an earlier test by 38 in VN."}, "notes": ["The spectrum is that of independent particles, without local fields or spin–orbit coupling. The free electrons' damping isn't calculated, but taken as 0.1 eV. The transitions between bands are smeared by 0.1 eV, and their lifetimes, which would smooth peaks and dips, are left out.", "A reflectance is a flat surface's at normal incidence, and the colour is that of its mirror reflection in daylight. They and ε are means over polarisations. The film is free-standing and has that mean ε, and the sunlight is AM1.5G. The sphere is far smaller than the wavelength, and a value for a range is a mean over photon energy. The dip is the lowest clear local minimum from 390 to 750 nm, and its place is only rough.", "The lowest plasmon is taken as the first energy at which ε₁ rises through zero with an ε₂ under 2, or under 5 if that zero is sharp. The strongest peak of energy loss can lie far higher. Over 8 eV ε₁ often grazes zero, so the plasmon can be many eV wide, and another zero could have counted. Its energy hasn't been tested against measurement."], "structure": {"cell": {"a": 3.163, "b": 8.903, "c": 6.92}, "sites": [["Ti", "4c", 0, 0.0613, 0.25], ["V", "8f", 0, 0.3534, 0.051], ["B", "4c", 0, 0.7693, 0.25]], "relaxed_in": "r²SCAN", "starting_structure": "a calculated one from the Alexandria database"}, "values": {"unscreened_plasma_energy_of_free_electrons_eV": 2.75, "least_unscreened_plasma_energy_over_polarisations_eV": 2.35, "polarisation_of_plasmon_and_onset": "along a", "lowest_plasmon_eV": 20.86, "interband_onset_eV": null, "reflectance_percent": {"450 nm": 52, "550 nm": 55, "633 nm": 55, "650 nm": 55}, "permittivity_at_633_nm": {"ε1": 3.6, "ε2": 26}, "dip_in_reflectance": {"wavelength_nm": 430, "reflectance_percent": 51}, "interband_ε2": {"0.5 eV": 68, "0.75 eV": 53, "1 eV": 39, "1.25 eV": 41, "1.5 eV": 32, "2 eV": 26, "3 eV": 19, "5 eV": 9.8}, "colour_CIELAB": {"L*": 79, "a*": 0, "b*": 3, "C*": 3}, "sunlight_absorbed_by_an_opaque_piece_percent": 42, "daylight_through_a_10_nm_film_percent": 19, "width_of_hyperbolic_range_eV": 0.0, "absorption_of_a_small_sphere_in_water_um2_per_um3": {"400 to 700 nm": 11, "700 to 1350 nm": 4.1}, "mean_interband_ε2_from_800_to_2500_nm": 45}, "ground_state": {"method": "r²SCAN", "program": "dft", "energy_above_hull_meV_per_atom": 96, "magnetic_order": "none"}, "notes_on_the_results": {"notes": ["The free electrons' plasma energy is 2.75 eV (3.1 along a, 2.3 along b and 2.8 along c). The plasmon is given for light polarised along a, where the crystal conducts best. That polarisation's ε₁ first rises through zero at 0.44 eV, but with an ε₂ of 75 that is too damped to count as a plasmon. The lowest zero that is sharp, or has little loss, is the plasmon at 20.86 eV.", "For light polarised along a, the ε₂ of the transitions between bands is already over 1 at 0.3 eV, the lowest energy that is looked at, so no onset is given. A clear window, in which it stays under 1 just above the plasmon, is looked for only where the plasmon lies under 5 eV.", "At 633 nm, depending on the polarisation, it reflects 54% along a, 60% along b and 53% along c, a contrast of 7 points.", "The absorption of a small sphere of it in water has no strong, clear peak between 0.5 and 5 eV, but rises to 54 μm² per μm³ by 5 eV. The sphere's plasmon needs ε₁ near −3.5 and a small ε₂.", "From 3.13 eV to 3.74 eV, ε₁ is negative for one polarisation and positive for another, and that is the widest of several such stretches. But to count as hyperbolic it has to be larger in size than ε₂ in both, and no such range is 0.05 eV wide. Within that stretch it comes nearest at 3.36 eV, where ε is 2.1 + 19i along a, 0.28 + 20i along b and −2.3 + 21i along c."]}, "run_times": {"this_property": ["r²SCAN single point with independent-particle optics (8 atoms, 600 k-points, 300-point k-mesh for the optics, 104 bands, k·p interpolation between the k-points): 94 s on 4 vCPUs (Intel Xeon)."]}}